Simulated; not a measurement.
{"formula": "AgCuZnSnSe4", "space_group": "I-4", "property": "point defect", "of": {"defect": "Ag vacancy"}, "method": {"name": "HSE06 supercell at one k-point, with the atoms held where r²SCAN+rVV10 left them after a search in PBEsol, and corrected for its size", "program": "VASP 6.6.1, with our DFT code for the band gap and the permittivities, and pydefect 0.10.1 for the correction", "known_error": "This sort of defect wasn't checked systematically, but donors' levels deeper than 0.1 eV were 0.3 eV from measured ones on average, and anion vacancies' 0.5 eV."}, "notes": ["A shallow level's depth isn't the hybrid's own, since the model takes its mass and permittivity from the study in r²SCAN.", "The remaining notes are on the crystal's structure and ground state.", "r²SCAN+rVV10 puts Cu's and Ag's filled d levels too high, so such a compound's gap is typically 0.6 to 1.1 eV too narrow, and can close."], "caution": "Some of these results are doubtful; see the notes after them.", "values": {"host_band_gap_eV": 0.79, "stable_charges": [0, -1], "transition_levels": [{"charges": "0/-1", "above_valence_band_eV": 0.03, "below_conduction_band_eV": 0.76, "kind": "shallow acceptor"}]}, "structure": {"cell": {"a": 5.804, "c": 11.531}, "sites": [["Ag", "2a", 0, 0, 0], ["Cu", "2c", 0, 0.5, 0.25], ["Zn", "2b", 0, 0, 0.5], ["Sn", "2d", 0, 0.5, 0.75], ["Se", "8g", 0.2257, 0.2497, 0.3727]], "relaxed_in": "r²SCAN+rVV10", "starting_structure": "a calculated one from the Open Quantum Materials Database"}, "ground_state": {"method": "r²SCAN+rVV10", "program": "our DFT code", "energy_above_hull_meV_per_atom": 21, "magnetic_order": "none"}, "notes_on_the_results": {"notes": ["Charges from +1 to −1 were calculated, in a supercell of 48 atoms whose images lie 10.8 Å apart. There, at one mean-value k-point, away from Γ, VASP relaxed six defect structures with PBEsol, and then, with r²SCAN+rVV10, the best at each charge that the defect held. A relaxation stops, often at its first step in the second functional, once it is predicted to gain under 4 meV more in the first or 8 meV in the second, and that gain is counted. One that runs out of steps may have up to 50 meV left. The size correction (after Kumagai and Oba) uses a static permittivity of 12.4 to 12.9 by axis, from our DFT code's perturbation theory with r²SCAN. That functional gives this crystal a direct gap of only 0.13 eV, so the permittivity is a rough one, from a coarse k-mesh that avoids the points of high symmetry.", "VASP then ran HSE06 on two of the defect's structures and on the perfect cell, with the atoms held. Those are the states that were stable in r²SCAN or might become so, and the hybrid hasn't tested any other charge. The valence-band top is the perfect cell's highest level, moved by r²SCAN's step from its k-point to the true top, and the gap of 0.8 eV is HSE06's by our DFT code. These values leave out spin–orbit coupling, which narrows the ground state's gap by 0.04 eV.", "As the Fermi level rises through the gap, the defect's charge goes from 0 to −1. (0/−1) is shallow: no deeper state of its hole was found, and a hydrogen-like model with a calculated band mass of 0.35 free-electron masses binds it by roughly 0.029 eV. No positive state was found to be stable in the gap.", "Counting from the valence-band top, the study from r²SCAN+rVV10's energies, in the same gap, has (0/−1) shallow, about 0.029 eV from the valence-band top by a hydrogen-like model.", "At a charge of −1, its 4 nearest Se (at first 2.61 Å away) move about 0.25 Å inwards.", "In HSE06 some of the charge is in a band at a charge of 0, so that state is left out.", "These further numbers aren't settled. A state at a charge of 0 isn't counted, since some of the charge is in a band. If it is counted, then by HSE06's own states, at 0 and −1, (0/−1) lies 0.03 eV above the valence-band top. The energy of so spread a hole depends on the cell. At its one k-point, the perfect crystal's highest filled level lies 0.17 eV below the valence-band top, and the hole gains up to 0.11 eV by exchange with itself."]}, "run_times": {"this_property": ["Our DFT code, r²SCAN single point, 2 runs (8 atoms): 15 s (200 k-points) and 30 s (4×4×4 k-mesh) on 4 vCPUs.", "Our DFT code, r²SCAN single point with band energies, 4 runs (8 atoms): from 11 s (5×5×5 k-mesh, bands at 4 k-points) to 27 s (128 k-points, bands at 97 k-points) on 4 vCPUs (Intel Xeon 6975P-C), summing to 64 s.", "Our DFT code, HSE06 single point with band energies, 2 runs (8 atoms, 75 k-points): 46 s (bands at 3 k-points) and 68 s (bands at 1 k-point) on 16 vCPUs (AMD EPYC).", "Our DFT code, HSE06 single point (8 atoms, 75 k-points): 39 s on 16 vCPUs (AMD EPYC).", "Our DFT code, r²SCAN DFPT permittivity and Born charges with their ground state (8 atoms, 4×4×4 k-mesh): 11 min on 4 vCPUs (Intel Xeon 6975P-C).", "Our DFT code, r²SCAN DFPT Γ-point phonons with their ground state (8 atoms, 4×4×4 k-mesh): 23 min on 4 vCPUs (AMD EPYC 9R45).", "pydefect, finite-size charge corrections, 6 runs: 2 to 3 s each on 4 vCPUs, summing to 16 s.", "Its runs, timed or not, include those on the perfect crystal, and the semilocal search for the defect's structures."]}}